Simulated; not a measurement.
{"formula": "Sc2ZnC", "space_group": "P6_3/mmc", "property": "plasma frequency and Fermi velocity", "method": {"name": "r²SCAN", "program": "The DFT code and BoltzTraP2 26.3.1", "known_error": "In our tests on 28 metals, its plasma frequencies missed the measured ones by 13% in the median and were mostly too high, most of all in the magnets Fe and FeSn, at 1.7 and 2.6 times the measured."}, "notes": ["BoltzTraP2 interpolated the bands from 132 irreducible k-points. The sums over the Fermi surface are at 300 K, without spin–orbit coupling. The plasma frequency is Drude's, unscreened. All electrons are taken to have one mean free path λ, which isn't calculated. Correlations that make electrons heavier are left out.", "These are the figures of the magnetic order that is given, and can change much with that order.", "The remaining notes are on the crystal's structure and ground state.", "r²SCAN can give a metal moments that are too large, or that the real one lacks, and can choose the wrong order."], "structure": {"cell": {"a": 3.343, "c": 14.048}, "sites": [["Sc", "4f", "1/3", "2/3", 0.587], ["Zn", "2c", "1/3", "2/3", 0.25], ["C", "2a", 0, 0, 0]], "relaxed_in": "r²SCAN", "starting_structure": "a calculated one from the Open Quantum Materials Database"}, "values": {"plasma_frequency_eV": 3.11, "rms_fermi_velocity_1e5_m_per_s": 4.29, "resistivity_times_mean_free_path_1e-16_ohm_m2": 25.6, "lowest_plasma_frequency_eV": 1.15, "highest_plasma_frequency_eV": 3.72, "resistivity_times_mean_free_path_along_best_axis_1e-16_ohm_m2": 18.5, "resistivity_times_mean_free_path_along_worst_axis_1e-16_ohm_m2": 113}, "ground_state": {"method": "r²SCAN", "program": "dft", "energy_above_hull_meV_per_atom": 139, "magnetic_order": "antiferromagnetic"}, "notes_on_the_results": {"notes": ["The plasma frequency is 3.72 eV in the ab plane and 1.15 along c, with a root mean square of 3.11. On their own k-mesh, these sums have 0.34 states per eV and atom at the Fermi level.", "The resistivity times λ is 18.5 × 10⁻¹⁶ Ω m² in the ab plane and 113 along c, with a harmonic mean of 25.6."]}, "run_times": {"this_property": ["r²SCAN single point with band energies, 3 runs (8 atoms, 900 k-points, spin-polarised): from 14 s (bands at 72 k-points) to 40 s (bands at 320 k-points) on 16 vCPUs (Intel Xeon), summing to 90 s.", "BoltzTraP2, band interpolation and Boltzmann transport, 2 runs (8 atoms, 8 bands): 8 s (72 irreducible k-points) and 8 s (132 irreducible k-points) on 4 vCPUs (AMD EPYC).", "Together these used 25 vCPU-minutes."]}}